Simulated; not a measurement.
{"formula": "Sr2PtZn3", "space_group": "Fmmm", "property": "Bader charges", "method": {"name": "r²SCAN, with Bader's analysis of the density", "program": "our DFT code", "known_error": "In our tests on over 100 crystals, our DFT code's and VASP's mean charges of an element differed by 0.01 e in the median, and by about 0.3 e at most, in perchlorates, where our DFT code's match a calculation with all the electrons."}, "notes": ["Sites are numbered by element in the order of the structure's list, and are given only where an element's atoms differ by 0.05 e or more.", "A Bader charge is not an oxidation state: in a salt it's usually smaller, and in an alloy it also counts how the atoms share the space.", "Our own script averages the atoms' charges, and gives any maximum of the density on a bond between two like atoms of a non-metal or metalloid to those atoms.", "Electrons between the atoms, as in an electride, count as an atom's unless the density has a maximum there.", "The values leave out spin–orbit coupling."], "structure": {"cell": {"a": 8.496, "b": 8.923, "c": 15.288}, "sites": [["Sr", "8f", 0.25, 0.25, 0.25], ["Sr", "8g", 0.2441, 0, 0], ["Pt", "8i", 0, 0, 0.1656], ["Zn", "8i", 0, 0, 0.331], ["Zn", "16m", 0, 0.2481, 0.0843]], "relaxed_in": "r²SCAN", "starting_structure": "a calculated one from the Alexandria database"}, "values": {"mean_charges_e": {"Sr": 1.37, "Pt": -1.51, "Zn": -0.41}, "charges_of_unlike_sites_e": {"Zn1": -0.35, "Zn2": -0.44}, "mean_basin_volumes_Å3": {"Sr": 19.9, "Pt": 33.3, "Zn": 23.9}}, "ground_state": {"method": "r²SCAN", "program": "our DFT code", "energy_above_hull_meV_per_atom": 23, "magnetic_order": "none"}, "run_times": {"this_property": ["Our DFT code, r²SCAN single point with Bader charges (12 atoms, 360 k-points): 14 s on 16 vCPUs (AMD EPYC)."]}}